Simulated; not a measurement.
{"formula": "Ba3AuP", "space_group": "P2_1/m", "property": "Bader charges", "method": {"name": "r²SCAN+rVV10, with Bader's analysis of the density", "program": "our DFT code", "known_error": "In our tests on over 100 crystals, our DFT code's and VASP's mean charges of an element differed by 0.01 e in the median, and by about 0.3 e at most, in perchlorates, where our DFT code's match a calculation with all the electrons."}, "notes": ["Sites are numbered by element in the order of the structure's list, and are given only where an element's atoms differ by 0.05 e or more.", "A Bader charge is not an oxidation state: in a salt it's usually smaller, and in an alloy it also counts how the atoms share the space.", "Our own script averages the atoms' charges, and gives any maximum of the density on a bond between two like atoms of a non-metal or metalloid to those atoms.", "Electrons between the atoms, as in an electride, count as an atom's unless the density has a maximum there.", "The values leave out spin–orbit coupling."], "structure": {"cell": {"a": 8.152, "b": 4.634, "c": 11.537, "beta": 90.84}, "sites": [["Ba", "2e", 0.0791, 0.25, 0.1875], ["Ba", "2e", 0.3979, 0.25, 0.8217], ["Ba", "2e", 0.7702, 0.25, 0.494], ["Au", "2e", 0.4236, 0.25, 0.3329], ["P", "2e", 0.0805, 0.25, 0.6724]], "relaxed_in": "r²SCAN+rVV10", "starting_structure": "a calculated one from the Alexandria database"}, "values": {"mean_charges_e": {"Ba": 1.03, "Au": -1.22, "P": -1.88}, "charges_of_unlike_sites_e": {"Ba1": 1.05, "Ba2": 0.73, "Ba3": 1.33}, "mean_basin_volumes_Å3": {"Ba": 42.9, "Au": 45.9, "P": 43.3}}, "ground_state": {"method": "r²SCAN+rVV10", "program": "our DFT code", "energy_above_hull_meV_per_atom": 105, "magnetic_order": "none"}, "run_times": {"this_property": ["Our DFT code, r²SCAN+rVV10 single point with Bader charges (10 atoms, 216 k-points): 25 s on 16 vCPUs (AMD EPYC)."]}}